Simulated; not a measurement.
{"formula": "CoCrF5", "space_group": "Immm", "property": "effective masses", "method": {"name": "r²SCAN+U without spin–orbit coupling or phonons, as the bare bands' conductivity masses, averaged over each edge's carriers at 300 K", "program": "The DFT code and BoltzTraP2 26.3.1"}, "notes": ["A carrier's mass is the harmonic mean over directions.", "The distance to the next band is the least at one k-point, among the states within 0.1 eV of the edge.", "The masses are averaged over magnetic domains.", "The moments are held in their order, which a real crystal may have lost at 300 K. Another order, even of nearly the same energy, can halve or double a heavy mass.", "These masses can depend strongly on the U, and with the same U two codes differed by a quarter in one of our tests. Real carriers in such a crystal may hop as small polarons, which are left out.", "The remaining notes are on the crystal's structure and ground state.", "In our tests on five chlorides and bromides, the gap in r²SCAN with a U was up to 1.5 eV too narrow. We have tested no fluoride, whose gap may be several eV too narrow.", "r²SCAN+U can choose the wrong magnetic order, or give one to a crystal that really has none."], "caution": "Some of these results are doubtful; see the notes after them.", "values": {"electron_mass_mₑ": 2.4, "electron_masses_by_direction_mₑ": {"along a": 1.1, "along c": 5.5, "along b": 5.8}, "electron_density_of_states_mass_mₑ": 2.8, "effective_density_of_conduction_states_at_300_K_per_cm3": 1.2e+20, "distance_to_the_next_conduction_band_of_its_spin_eV": 0.0, "hole_mass_mₑ": 7.9, "hole_masses_by_direction_mₑ": {"along c": 4.3, "along a": 10, "along b": 21}, "hole_density_of_states_mass_mₑ": 8.9, "effective_density_of_valence_states_at_300_K_per_cm3": 6.7e+20, "distance_to_the_next_valence_band_of_its_spin_eV": 0.03}, "structure": {"cell": {"a": 3.707, "b": 6.271, "c": 7.643}, "sites": [["Co", "2a", 0, 0, 0], ["Cr", "2c", 0.5, 0.5, 0], ["F", "2d", 0.5, 0, 0.5], ["F", "4h", 0, 0.306, 0.5], ["F", "4i", 0, 0, 0.2513]], "relaxed_in": "r²SCAN+U (U = 2.3 eV on Co and 1 eV on Cr)", "starting_structure": "a calculated one from the Alexandria database"}, "ground_state": {"method": "r²SCAN+U", "program": "dft", "energy_above_hull_meV_per_atom": 68, "magnetic_order": "antiferromagnetic"}, "notes_on_the_results": {"notes": ["The magnetic cell is twice as large as the crystal's primitive cell. That folds the bands, so the next band can be the same one, brought from another wavevector.", "The remaining notes are on the crystal's structure and ground state.", "Another structure of this formula, one built by analogy in space group C2/c, lies 7 meV per atom below the crystal."], "on_the_method": {"known_error": "We have no test on magnets or on bands as narrow as its holes', whose masses depend strongly on the functional and the U, and whose real carriers often hop as small polarons."}}, "run_times": {"this_property": ["r²SCAN+U single point with band energies, 5 runs (14 atoms, 250 k-points, spin-polarised): from 15 s (bands at 89 k-points) to 28 s (bands at 320 k-points) on 16 vCPUs (AMD EPYC), summing to 1.9 min.", "BoltzTraP2, band interpolation and Boltzmann transport (14 atoms, 14 bands, 603 irreducible k-points): 13 s on 4 vCPUs (AMD EPYC).", "Together these used 31 vCPU-minutes."]}}